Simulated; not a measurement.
{"formula": "Mg2CdTe3", "space_group": "Cc", "property": "surface energy and band edges", "of": {"face": "(1 0 1)", "terminations": ["Mg2CdTe3, with Mg2CdTe3 at 2.29 Å beneath it as cut", "Mg2CdTe3, with Mg2CdTe3 at 2.29 Å beneath it as cut"]}, "method": {"name": "r²SCAN+rVV10 on a slab, with HSE06 for the band edges that are marked so", "program": "dft", "known_error": "In our tests on ten faces, ionisation energies were on average 0.4 eV off in HSE06 and 0.8 in r²SCAN, and up to 1.1 and 1.7 too low (MgO), and seven faces' affinities 0.3 and 0.4 eV off on average, and up to 0.9 and 1.2; the surface energy is untested."}, "notes": ["The cut breaks 4.5 Mg–Te (2.78 to 2.79 Å) and 2.3 Cd–Te (2.83 Å) bonds per nm², for the two new faces together.", "The slab's two sides end in the same planes, but their atoms may lie differently, so its energy and stress are their means, and any pair of numbers has one for each.", "The slab is bare and stoichiometric. A learned potential (PET-OMat) chose its cut and starting positions, from which r²SCAN+rVV10 relaxed it, with its middle held. A reconstruction may have been missed.", "The remaining notes are on the crystal's structure and ground state.", "The gap in r²SCAN+rVV10 is typically 20 to 30% too narrow, by our tests.", "With spin–orbit coupling a gap in r²SCAN+rVV10 is usually too narrow, so it needn't be nearer the real one than the gap without."], "structure": {"cell": {"a": 7.914, "b": 13.713, "c": 7.921, "beta": 109.45}, "sites": [["Mg", "4a", 0, 0.0831, 0], ["Mg", "4a", 0.0017, 0.2495, 0.5001], ["Cd", "4a", 0.0016, 0.4161, 1.0007], ["Te", "4a", 0.3733, 0.0853, 0.122], ["Te", "4a", 0.3748, 0.2524, 0.6272], ["Te", "4a", 0.3806, 0.4166, 0.1272]], "relaxed_in": "r²SCAN+rVV10", "starting_structure": "a calculated one from the Alexandria database", "slab": {"atoms": 96, "thickness_A": 18.3, "surface_cell": {"a": 12.93, "b": 13.71, "gamma": 90.0}}}, "values": {"mean_surface_energy_J_per_m2": 0.44, "ionisation_energy_eV": [5.95, 5.97], "electron_affinity_eV": [3.55, 3.57], "ionisation_energy_hse06_eV": [6.17, 6.19], "electron_affinity_hse06_eV": [3.46, 3.48], "mean_tensile_surface_stress_averaged_over_directions_N_per_m": 0.2, "outer_atoms_move_out_from_slab_middle_A": [{"Te": 0.2, "Mg": -0.54, "Cd": -0.58}, {"Te": 0.2, "Mg": -0.53, "Cd": -0.6}]}, "ground_state": {"method": "r²SCAN+rVV10", "program": "dft", "energy_above_hull_meV_per_atom": 2, "magnetic_order": "none"}, "notes_on_the_results": {"notes": ["The values leave out spin–orbit coupling, which takes the crystal's gap from 2.40 to 2.14 eV, and can move both band edges."]}, "run_times": {"this_property": ["The learned potential PET-OMat, first guess at the structure, which DFT may not use (12 atoms): 10 s on 4 vCPUs (Intel Xeon).", "The learned potential PET-OMat, screening and relaxations of candidate slabs, 3 runs (at most 128 atoms): from 45 s (1 face) to 7.5 min (15 faces) on 16 vCPUs, summing to 9.2 min.", "r²SCAN+rVV10 relaxation in a fixed cell (24 atoms, 9 k-points, cell with vacuum, 4 steps): 61 s on 4 vCPUs (AMD EPYC 9R45).", "r²SCAN+rVV10 relaxation in a fixed cell, 5 runs (cell with vacuum): from 46 s (36 atoms, 9 k-points, 5 steps) to 2.9 min (96 atoms, 4 k-points, 5 steps) on 16 vCPUs, summing to 8.7 min.", "r²SCAN+rVV10 single point, 6 runs: from 18 s (12 atoms, 33 k-points) to 2.1 min (60 atoms, 4 k-points, cell with vacuum) on 4 vCPUs, summing to 4.8 min.", "r²SCAN+rVV10 single point, 8 runs (cell with vacuum): from 19 s (60 atoms, 1 k-point) to 2.6 min (60 atoms, 3 k-points) on 16 vCPUs, summing to 9.1 min.", "r²SCAN+rVV10 single point with band energies, 3 runs (cell with vacuum): from 72 s (36 atoms, 9 k-points, bands at 20 k-points) to 5.3 min (96 atoms, 4 k-points, bands at 12 k-points) on 16 vCPUs (AMD EPYC), summing to 11 min.", "r²SCAN+rVV10 single point with band energies (12 atoms, 3×3×3 k-mesh, bands at 1 k-point): 14 s on 4 vCPUs (AMD EPYC).", "HSE06 single point with band energies (12 atoms, 3×3×3 k-mesh, bands at 1 k-point): 31 s on 16 vCPUs (AMD EPYC).", "HSE06 single point, 2 runs (cell with vacuum): 7.2 min (24 atoms, 4 k-points) and 7.5 min (60 atoms, 1 k-point) on 16 vCPUs (AMD EPYC).", "HSE06 single point (60 atoms, 2 k-points, cell with vacuum): 26 min on 32 vCPUs (Intel Xeon).", "Together these used 29 vCPU-hours.", "These runs were for 3 cuts of its faces together."]}}